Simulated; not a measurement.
{"formula": "Ag2PbCuBr6", "space_group": "P1", "property": "orbital make-up of the electronic states", "method": {"name": "r²SCAN+U+rVV10 (U = 3 eV on Cu), with Löwdin's projections of the states", "program": "our DFT code", "known_error": "In our tests on eleven compounds of Cr to Ni, VASP's U, which acts on other orbitals than our DFT code's, gave the d states 1 to 9 points more of the valence edge, in one made the lowest empty state another band's, and moved the d states' centre up by up to 0.4 eV and the anion's p down by up to 0.6 in the five where those were compared, while another choice of orbitals often changes a share by 10 to 60% of itself."}, "notes": ["Our DFT code projects the states on free atoms' orbitals, made orthogonal by Löwdin's method, and our own script averages over energy, so counts and shares are approximate.", "A shell's centre is the mean energy of the middle 80% of its filled states, over all its element's atoms, and its marks are the means around their 10% and 90% points. Its count includes its share of the bonds, so a formally empty shell has one too.", "Energies are from the Fermi level, and states are counted down to −12 eV, or −17 for Pb 6s, Pb 6p and Br 4p. A shell may have gaps between its marks, so its centre is a mean and needn't be a level. Weight in a distant band can pull a mark far out, and the centre too.", "The U lowers the filled states of the shell that it acts on and raises the empty ones, so these figures depend on its size.", "Densities of states are of both spins, and are converged to about 5%, except beside narrow peaks and in dips. Those at the Fermi level are averaged over about 0.1 eV, so beside a steep edge they take in its tail.", "The rest of the states lies in shells that aren't named, such as most elements' outer s, or in no orbital, as between the atoms. Most metals' empty p shells aren't projected on, so their neighbours' counts and shares take in part of that weight.", "These states are calculated without spin–orbit coupling, which would split Br 4p and Pb 6p.", "The remaining notes are on the crystal's structure and ground state.", "r²SCAN+U+rVV10 can choose the wrong magnetic order, or give one to a crystal that really has none."], "caution": "The crystal's structure or ground state is in some doubt; see the notes after the results.", "values": {"filled_shells": {"Ag 4d": {"electrons_per_atom": 9.9, "centre_eV": -2.71, "lower_mark_eV": -4.0, "upper_mark_eV": -1.1}, "Pb 6s": {"electrons_per_atom": 2.0, "centre_eV": -7.23, "lower_mark_eV": -8.4, "upper_mark_eV": -1.6}, "Pb 6p": {"electrons_per_atom": 1.4, "centre_eV": null, "lower_mark_eV": null, "upper_mark_eV": -1.6}, "Cu 3d": {"electrons_per_atom": 9.6, "centre_eV": -3.24, "lower_mark_eV": -4.5, "upper_mark_eV": -1.7}, "Br 4p": {"electrons_per_atom": 5.5, "centre_eV": -2.65, "lower_mark_eV": -4.6, "upper_mark_eV": -0.8}}, "states_at_the_fermi_level_per_eV_per_atom": 0.32, "mean_states_per_eV_per_atom_in_ranges_from_the_fermi_level": {"−1.5 to 0 eV": 0.8, "−0.3 to 0 eV": 0.46, "0 to 0.3 eV": 0.32, "0 to 1.5 eV": 0.066}, "shares_at_the_fermi_level_percent": {"Br 4p": 55, "Cu 3d": 21, "Ag 4d": 20, "Pb 6p": 1, "Pb 6s": 1, "the rest": 2}, "states_at_the_fermi_level_per_eV_per_atom_of_its_element": {"Ag 4d": 0.32, "Pb 6s": 0.024, "Pb 6p": 0.043, "Cu 3d": 0.69, "Br 4p": 0.3}}, "structure": {"cell": {"a": 6.859, "b": 6.914, "c": 7.426, "alpha": 63.64, "beta": 89.77, "gamma": 63.72}, "sites": [["Ag", "1a", 0, 0, 0], ["Ag", "1a", 0.4991, -0.0016, 0.5328], ["Pb", "1a", 0.69, 0.6128, 0.082], ["Cu", "1a", 0.1789, 0.6225, 0.5662], ["Br", "1a", 0.1142, 0.4806, 0.3251], ["Br", "1a", 0.2558, 0.7849, 0.7857], ["Br", "1a", 0.3856, 0.8063, 0.3259], ["Br", "1a", 0.5838, 0.1444, 0.7907], ["Br", "1a", 0.7814, 0.0959, 0.2973], ["Br", "1a", 0.9484, 0.475, 0.7864]], "relaxed_in": "r²SCAN+U+rVV10 (U = 3 eV on Cu)", "starting_structure": "a calculated one from the Alexandria database"}, "ground_state": {"method": "r²SCAN+U+rVV10", "program": "our DFT code", "energy_above_hull_meV_per_atom": 60, "magnetic_order": "ferromagnetic", "kind_of_order_is_decided_in_this_method": false}, "notes_on_the_results": {"notes": ["Part of Pb 6p lies far down, among the s bands, which pull its lower mark down to −14.8 eV, and can pull its centre too, which comes out at −4.59 eV, so neither is given as a value.", "Within 1.5 eV of the Fermi level the density of states, per eV and atom and averaged over about 0.1 eV, is highest (1.09) at −0.80 eV. Within 1.5 eV of the Fermi level it is lowest (0.000) at the upper end of that range.", "The remaining notes are on the crystal's structure and ground state.", "The magnetic order is undecided, since the lowest states are too close to rank with confidence.", "The electrons with a U may settle in several states, and this is the lowest that a search found in this cell.", "The crystal comes out as a metal with its U, which suits insulators: a U favours moments, and an order of charges or orbitals that would open a gap can be missed."]}, "run_times": {"this_property": ["Our DFT code, r²SCAN+U+rVV10 single point with density of states (10 atoms, 252 k-points, 1,320-point k-mesh for the density of states, spin-polarised): 9.8 min on 16 vCPUs (Intel Xeon)."]}}